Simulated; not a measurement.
{"formula": "ScTiCoRu", "space_group": "F-43m", "property": "optical response and colour of a metal", "method": {"name": "r²SCAN", "program": "dft", "known_error": "In our tests on 21 metals, its reflectance near 633 nm missed the measured one by 4 percentage points in the median, but by 19 to 28 in copper, TiN and AuAl₂, and in an earlier test by 38 in VN."}, "notes": ["The spectrum is that of independent particles, without local fields or spin–orbit coupling. The free electrons' damping isn't calculated, but taken as 0.1 eV. The transitions between bands are smeared by 0.1 eV, and their lifetimes, which would smooth peaks and dips, are left out.", "A reflectance is a flat surface's at normal incidence, and the colour is that of its mirror reflection in daylight. They and ε are means over polarisations. The film is free-standing and has that mean ε, and the sunlight is AM1.5G. The sphere is far smaller than the wavelength, and a value for a range is a mean over photon energy. The dip is the lowest clear local minimum from 390 to 750 nm, and its place is only rough.", "These are the figures of the magnetic order that is given, and can change much with that order. The plasma energy and colour can be far off if the moments are false. Its magnetic order, with its orbitals, has less symmetry than the structure, and so adds to any difference between polarisations. Domains, or warmth, would average that part out.", "The lowest plasmon is taken as the first energy at which ε₁ rises through zero with an ε₂ under 2, or under 5 if that zero is sharp. The strongest peak of energy loss can lie far higher. Over 8 eV ε₁ often grazes zero, so the plasmon can be many eV wide, and another zero could have counted. Its energy hasn't been tested against measurement.", "The remaining notes are on the crystal's structure and ground state.", "r²SCAN puts the magnetic metals Cr, Fe and Co too low in energy beside many of their compounds, so one that has been made can seem unstable, most of all where that element is among its competing phases.", "r²SCAN can give a metal moments that are too large, or that the real one lacks, and can choose the wrong order."], "structure": {"cell": {"a": 6.186}, "sites": [["Sc", "4a", 0, 0, 0], ["Ti", "4b", 0.5, 0.5, 0.5], ["Co", "4c", 0.25, 0.25, 0.25], ["Ru", "4d", 0.75, 0.75, 0.75]], "relaxed_in": "r²SCAN", "starting_structure": "a calculated one from the Alexandria database"}, "values": {"unscreened_plasma_energy_of_free_electrons_eV": 3.66, "lowest_plasmon_eV": 14.02, "interband_onset_eV": null, "reflectance_percent": {"450 nm": 53, "550 nm": 53, "633 nm": 51, "650 nm": 51}, "permittivity_at_633_nm": {"ε1": 12, "ε2": 23}, "dip_in_reflectance": {"wavelength_nm": 700, "reflectance_percent": 50}, "interband_ε2": {"0.5 eV": 43, "0.75 eV": 42, "1 eV": 29, "1.25 eV": 25, "1.5 eV": 24, "2 eV": 24, "3 eV": 24, "5 eV": 14}, "colour_CIELAB": {"L*": 78, "a*": 0, "b*": 0, "C*": 0}, "sunlight_absorbed_by_an_opaque_piece_percent": 45, "daylight_through_a_10_nm_film_percent": 18, "width_of_hyperbolic_range_eV": null, "absorption_of_a_small_sphere_in_water_um2_per_um3": {"400 to 700 nm": 9.1, "700 to 1350 nm": 4.7}, "mean_interband_ε2_from_800_to_2500_nm": 32}, "ground_state": {"method": "r²SCAN", "program": "dft", "energy_above_hull_meV_per_atom": 48, "magnetic_order": "antiferromagnetic"}, "notes_on_the_results": {"notes": ["The mean ε₁ first rises through zero at 0.61 eV, but with an ε₂ of 49 that is too damped to count as a plasmon. The lowest zero that is sharp, or has little loss, is the plasmon at 14.02 eV.", "The mean ε₂ of the transitions between bands is already over 1 at 0.3 eV, the lowest energy that is looked at, so no onset is given. A clear window, in which it stays under 1 just above the plasmon, is looked for only where the plasmon lies under 5 eV.", "The absorption of a small sphere of it in water has no strong, clear peak between 0.5 and 5 eV, but rises to 37 μm² per μm³ by 5 eV. The sphere's plasmon needs ε₁ near −3.5 and a small ε₂.", "From 0.78 eV to 1.01 eV, ε₁ is negative for one polarisation and positive for another, and that is the widest of several such stretches. But to count as hyperbolic it has to be larger in size than ε₂ in both, and no such range is 0.05 eV wide. Within that stretch it comes nearest at 0.92 eV, where ε is −2.6 + 38i along c and 2.4 + 33i along a.", "The order of its spins splits polarisations that the structure makes alike, so its contrast between polarisations and any hyperbolic range may owe something to that order, and aren't given as values."]}, "run_times": {"this_property": ["r²SCAN single point with independent-particle optics (8 atoms, 2,048 k-points, 135 bands, k·p interpolation between the k-points, spin-polarised): 5.7 min on 16 vCPUs (Intel Xeon)."]}}